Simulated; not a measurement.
{"formula": "Gd2O3", "space_group": "C2/m", "property": "magnetic ground state among collinear orders", "method": {"name": "r²SCAN", "program": "dft", "known_error": "On compounds whose moments are Gd's in our tests, it told rightly whether a magnet has a net moment or is an antiferromagnet in 74 of 88, and gave a net moment to 14 of the 68 antiferromagnets."}, "notes": ["The moments are spins alone, and a site's is that within a sphere whose radius is about 0.4 of its atom's shortest bond.", "A label such as Gd1 counts that element's sites, in the structure's order.", "A real form can lie above another if it is made at high pressure or temperature. DFT can also misrank two forms, as r²SCAN puts rutile above anatase, and hcp Co above bcc.", "The gap in r²SCAN is typically 20 to 30% too narrow, by our tests."], "caution": "Some of these results are doubtful; see the notes after them.", "values": {"magnetic_order": "antiferromagnetic", "kind_of_order_is_decided_in_this_method": true, "net_moment_μB_per_formula_unit": 0.0, "site_moments_μB": {"Gd1": [6.85, -6.85], "Gd2": [6.85, -6.85], "Gd3": [6.83, -6.83]}, "list_of_orders": [{"order": "the ground state's order (spins opposed in none of the Gd3–Gd3 pairs at 3.56 Å, all of the Gd2–Gd2 pairs at 3.64 Å, none of the Gd1–Gd1 pairs at 3.85 Å, none of the Gd1–Gd2 pairs at 4.86 Å, none of the Gd3–Gd3 pairs at 5.04 Å and none of the Gd2–Gd2 pairs at 5.50 Å)", "energy_meV_per_magnetic_atom": -4.9}, {"order": "spins opposed in 2/3 of the Gd3–Gd3 pairs at 3.56 Å, half of the Gd2–Gd2 pairs at 3.64 Å, all of the Gd1–Gd1 pairs at 3.85 Å, all of the Gd1–Gd2 pairs at 4.86 Å, all of the Gd3–Gd3 pairs at 5.04 Å and all of the Gd2–Gd2 pairs at 5.50 Å", "energy_meV_per_magnetic_atom": -4.6}, {"order": "spins opposed in 2/3 of the Gd3–Gd3 pairs at 3.56 Å, half of the Gd2–Gd2 pairs at 3.64 Å, none of the Gd1–Gd1 pairs at 3.85 Å, all of the Gd1–Gd2 pairs at 4.86 Å, all of the Gd3–Gd3 pairs at 5.04 Å and all of the Gd2–Gd2 pairs at 5.50 Å", "energy_meV_per_magnetic_atom": -4.5}, {"order": "parallel spins", "energy_meV_per_magnetic_atom": 0}]}, "structure": {"cell": {"a": 14.129, "b": 3.563, "c": 8.756, "beta": 100.1}, "sites": [["Gd", "4i", 0.1349, 0, 0.4883], ["Gd", "4i", 0.1905, 0, 0.1376], ["Gd", "4i", 0.4669, 0, 0.187], ["O", "2a", 0, 0, 0], ["O", "4i", 0.0281, 0, 0.6565], ["O", "4i", 0.2952, 0, 0.3756], ["O", "4i", 0.3249, 0, 0.029], ["O", "4i", 0.3719, 0, 0.7166]], "relaxed_in": "r²SCAN", "starting_structure": "a calculated one from the Materials Project"}, "measured": ["The measured magnetic order is antiferromagnetic, at low temperature (quoted by Raju et al., arXiv:cond-mat/9906043, 1999).", "A real order can be non-collinear, or repeat over a longer distance than any of the few arrangements that are calculated."], "ground_state": {"method": "r²SCAN", "program": "dft", "energy_above_hull_meV_per_atom": 21}, "notes_on_the_results": {"notes": ["By their coarse meshes of k-points, the list's energies can be several meV off.", "The crystal lies 21 meV per atom above another structure of this formula, a measured one (COD 4004084) in space group Ia-3.", "Spins are parallel out to 3.56 Å, and opposed in all of the Gd2–Gd2 pairs at 3.64 Å and in all of the Gd1–Gd1 pairs at 3.68 Å. The spins form alternating (010) layers, 1.8 Å apart. The pairs that O bridges at over 140° are Gd–O–Gd at 4.86 to 5.50 Å (156 to 180°), all parallel.", "This is the lowest state found from 42 collinear starts. The list's distances and energies, per Gd, are from rougher runs with fewer k-points, on the structure relaxed from parallel spins. With the full k-points, and relaxed only where that promised a gain, this state lies 4.9 meV per Gd below parallel spins. The list leaves out further states, from −4.4 up."]}}